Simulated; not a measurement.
{"material": "amorphous Hf₅₃Zr₄₇ oxynitride with 13% N", "nominal_atomic_percent": {"Hf": 18.42, "N": 8.48, "O": 56.77, "Zr": 16.33}, "how_its_cells_were_made": "The learned potential PET-MAD-S 1.6 cooled 6 melts of about 99 atoms (starting temperature 4300 to 4500 K) at 95 to 290 K/ps, with its pressure corrected to DFT's, to 45% of their starting temperature, and then to 300 K in a few ps. VASP, in r²SCAN+rVV10 without spin, then relaxed each glass's atoms and volume at 0 K. Springs kept the hot anions from pairing. So fast a quench leaves more disorder than a real glass has, and the composition may really crystallise or unmix.", "cell": "Number 4 of 6. One cell's values scatter about the glass's.", "atoms_in_the_cell": {"Hf": 19, "N": 10, "O": 57, "Zr": 17}, "structure": {"method": "A learned potential's quench, last relaxed in r²SCAN+rVV10 by our DFT code.", "cubic_cell_side_angstrom": 10.918, "positions_angstrom": {"Hf": [[1.07, 7.47, 0.83], [0.34, 1.96, 2.69], [8.87, 7.34, 1.9], [7.12, 9.37, 10.9], [3.33, 3.77, 1.4], [5.96, 4.89, 6.91], [6.86, 5.5, 10.78], [5.59, 9.57, 2.67], [5.59, 7.77, 5.39], [2.1, 8.73, 6.7], [2.62, 10.59, 4.0], [9.14, 1.94, 10.74], [10.71, 7.49, 8.5], [3.87, 3.46, 8.97], [10.19, 10.05, 0.05], [3.21, 1.26, 6.87], [1.33, 1.33, 9.73], [1.43, 4.89, 7.34], [9.71, 3.09, 5.37]], "N": [[7.82, 10.59, 7.31], [10.5, 8.73, 1.7], [8.36, 0.03, 0.28], [3.65, 7.51, 5.91], [1.52, 8.64, 4.6], [4.92, 3.89, 5.15], [1.72, 6.95, 7.87], [0.84, 0.09, 3.27], [6.69, 5.98, 5.14], [2.62, 3.21, 6.81]], "O": [[6.24, 0.58, 2.87], [10.29, 3.3, 1.3], [2.99, 10.38, 5.98], [6.03, 9.07, 9.24], [2.99, 7.86, 10.55], [7.66, 7.27, 0.14], [2.05, 4.39, 9.2], [10.53, 6.11, 1.1], [1.96, 3.13, 2.73], [5.62, 3.14, 8.02], [9.0, 6.9, 7.41], [4.96, 6.25, 10.13], [1.98, 2.79, 0.17], [10.63, 5.57, 9.2], [5.28, 5.18, 1.4], [7.6, 2.65, 1.01], [3.38, 1.54, 4.64], [0.1, 9.04, 7.2], [2.48, 7.62, 2.23], [5.27, 1.18, 6.45], [6.86, 3.39, 3.39], [5.74, 9.68, 4.68], [3.36, 1.49, 8.92], [10.36, 0.34, 9.29], [7.61, 8.37, 5.82], [3.47, 9.16, 8.33], [2.14, 10.63, 10.57], [1.25, 0.74, 7.62], [9.25, 4.78, 4.27], [4.11, 5.21, 7.78], [4.58, 2.57, 2.48], [8.08, 2.41, 9.07], [7.68, 5.66, 2.19], [8.66, 4.52, 10.62], [5.82, 7.2, 7.41], [1.79, 5.4, 5.27], [8.82, 8.87, 9.47], [3.74, 10.2, 2.47], [7.49, 8.9, 2.13], [10.41, 4.49, 6.83], [9.36, 7.55, 3.9], [0.4, 8.45, 10.12], [9.66, 10.37, 5.17], [10.91, 0.95, 0.68], [9.47, 1.84, 6.9], [7.44, 1.56, 5.27], [7.83, 3.86, 6.72], [4.71, 3.09, 10.82], [9.4, 2.24, 3.48], [10.66, 2.92, 9.57], [5.18, 8.57, 0.84], [0.64, 2.7, 4.77], [3.52, 5.13, 3.19], [4.95, 7.39, 3.37], [5.47, 0.0, 0.17], [7.11, 5.29, 8.76], [2.24, 5.48, 0.71]], "Zr": [[8.67, 6.4, 5.42], [8.95, 4.31, 8.55], [0.5, 4.44, 10.78], [7.67, 10.43, 5.3], [10.26, 0.08, 7.3], [5.7, 5.04, 3.54], [2.72, 6.9, 4.22], [7.13, 1.81, 7.34], [5.52, 2.02, 4.46], [2.68, 3.6, 4.71], [10.73, 9.31, 3.76], [5.87, 1.71, 1.15], [8.6, 3.86, 2.43], [4.11, 6.87, 1.13], [3.85, 9.76, 10.24], [3.93, 7.08, 8.53], [7.51, 8.55, 7.94]]}}, "density": {"method": "The volume that VASP's r²SCAN+rVV10 gave after the learned potential's quench.", "known_error": "It was 4% from the measured density (root mean square) in 45 oxide glasses and dense films.", "g_per_cm3": 7.65}, "thermal_conductivity": {"method": "Calculated by the harmonic theory of Allen and Feldman, in r²SCAN+rVV10 without spin, by our plane-wave PAW DFT code. That relaxed the cell's atoms again at its volume, to 0.003 eV/Å, and found its force constants by perturbation theory, at 500 eV and Γ. They were interpolated to 4×4×4 wavevectors, with the long-ranged forces of the Born charges. A mode's diffusivity sums its couplings to the others by the heat flux, and we gave that sum's delta function a Gaussian's standard deviation of 1.1 meV, which is four spacings of the lower half of the modes. The modes have Bose–Einstein statistics, and the structure is frozen at every temperature. Anharmonicity, the long free paths of sound waves, any electrons' heat and a film's interfaces are left out.", "known_error": "It usually reads low, and it failed its check on films. For about 55 bulk oxide glasses at room temperature, it gave a median 0.8 of the measured value, and 0.65 to 1.1 for eight in ten. About a quarter of those were measured as diffusivities, which we multiplied by our own heat capacities. For 19 oxide and nitride films the median was 0.8 too, but that range was 0.5 to 1.6, and it predicted the changes between one laboratory's films no better than assuming none. In–Zn and In–Ga–Zn oxides read 0.45 to 0.75, and no oxide of Hf or Zr could be checked. Other temperatures are nearly unchecked, and the cold values can be much lower still, as Si₃N₄'s was at 100 K.", "cautions": ["Some of these results are doubtful; see the notes after them."], "at_300_k_w_per_m_k": 0.872, "along_x_y_and_z_at_300_k_w_per_m_k": [0.856, 0.854, 0.907], "by_temperature_w_per_m_k": {"100 K": 0.424, "150 K": 0.591, "200 K": 0.717, "250 K": 0.808, "300 K": 0.872, "400 K": 0.953, "500 K": 0.998, "600 K": 1.02}, "notes_on_the_results": {"cautions": ["In this cell, some interpolated modes away from Γ are imaginary, and are left out."]}}, "dielectric_response": {"method": "Perturbation theory in r²SCAN+rVV10 by our DFT code, on a shifted 2×2×2 mesh, with the ions' part from the harmonic modes at Γ. One soft mode can dominate that part in a cell.", "known_error": "These weren't themselves checked against measurements. In 356 oxide cells both constants were a median 2% above those of a method in VASP, whose static constant erred by about 25% against measured oxides. That one was 1.6 to 1.8 times too high for five of nine films with much La or Zr, and only 0.4 to 0.6 of the four highest measured constants, those of Nb₂O₅, SrTa₂O₆, LaLuO₃ and a bismuth borate.", "electronic_dielectric_constant": 5.03, "static_dielectric_constant": 24.4, "mean_born_charges_e": {"Hf": 4.97, "N": -3.16, "O": -2.61, "Zr": 5.07}}, "notes_on_the_results": {"remarks": ["1 of the 6 melts showed Bragg peaks at first, and ended amorphous only when cooled again, faster."]}, "run_times": ["r²SCAN+rVV10 relaxation, perturbation theory with a field and Allen–Feldman sums in our DFT code (103 atoms): 880 s on 16 vCPUs (AMD EPYC)."]}